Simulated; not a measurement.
{"formula": "Cu2MgSiSe4", "space_group": "Pmn2_1", "property": "band gap", "method": {"name": "HSE06, without phonons or spin–orbit coupling, but for the values that name the coupling", "program": "dft", "known_error": "In our tests on 80 compounds of Cu or Ag, HSE06 missed the measured gap by 0.35 eV on average, and was usually too narrow."}, "structure": {"cell": {"a": 7.955, "b": 6.782, "c": 6.514}, "sites": [["Cu", "4b", 0.2475, 0.1769, 0], ["Mg", "2a", 0, 0.3461, 0.4891], ["Si", "2a", 0, 0.6764, 0.9915], ["Se", "2a", 0, 0.3532, 0.887], ["Se", "2a", 0, 0.6966, 0.3441], ["Se", "4b", 0.2315, 0.8408, 0.8679]], "relaxed_in": "r²SCAN", "starting_structure": "a measured one from the Crystallography Open Database"}, "values": {"band_gap_eV": 2.1, "gap_type": "direct", "valence_top_at": "Γ", "conduction_bottom_at": "Γ", "least_direct_gap_eV": 2.1, "band_gap_with_spin_orbit_eV": 2.09}, "ground_state": {"method": "r²SCAN", "program": "dft", "energy_above_hull_meV_per_atom": 14, "band_gap_eV": 1.34, "magnetic_order": "none"}, "notes_on_the_results": {"notes": ["The gap with spin–orbit coupling is HSE06's, less the 0.01 eV that the coupling takes from the gap in r²SCAN on this structure."]}, "run_times": {"this_property": ["HSE06 single point with band energies (16 atoms, 54 k-points, bands at 1 k-point): 8.7 min on 16 vCPUs (AMD EPYC).", "r²SCAN+SOC single point with band energies (16 atoms, 36 k-points, with a search for the band edges): 6.2 min on 16 vCPUs (AMD EPYC).", "Together these used 4.0 vCPU-hours.", "Of these, the runs added for a study of the band edges with spin–orbit coupling used 1.7 vCPU-hours."]}}